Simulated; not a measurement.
{"formula": "Rb2TeI6", "space_group": "P4/mnc", "property": "electronic permittivity and Born charges", "method": {"name": "HSE06 perturbation theory, with the ions held, on the structure from r²SCAN+rVV10", "program": "dft", "known_error": "In our tests of HSE06 on 19 crystals without moments, the electronic permittivity was typically 2% from the measured one, and at worst 35% too low."}, "notes": ["The indices and the reflectance, at normal incidence, hold well below the gap and above the vibrations, and the polarisability is by Clausius and Mossotti's relation. A single permittivity is a mean over directions, and the single index and the reflectance follow from the mean electronic permittivity. The principal indices are listed lowest first, and the birefringence is their spread.", "Tensors have x along a and y in the plane of a and b, and a Born tensor is that of the atom at its site's listed position, with a row for each direction of the field. An element's sites are numbered in the structure's order.", "The structure's stability wasn't tested in HSE06.", "The values leave out spin–orbit coupling.", "The remaining notes are on the crystal's structure and ground state.", "The gap of a halide in r²SCAN+rVV10 is typically 25 to 35% too narrow, by our tests.", "With spin–orbit coupling a gap in r²SCAN+rVV10 is usually too narrow, so it needn't be nearer the real one than the gap without."], "caution": "Some of these results are doubtful; see the notes after them.", "values": {"electronic_permittivity": 5.16, "refractive_index": 2.27, "principal_refractive_indices": [2.216, 2.301, 2.301], "birefringence": 0.085, "reflectance_below_the_gap": 0.151, "electronic_polarisability_Å3_per_formula_unit": 53.2, "electronic_permittivity_tensor": [[5.29, 0, 0], [0, 5.29, 0], [0, 0, 4.91]], "born_charges_e": [{"site": "Rb", "mean": 1.32, "tensor": [[1.28, -0.16, 0], [-0.16, 1.28, 0], [0, 0, 1.39]]}, {"site": "Te", "mean": 4.85, "tensor": [[4.99, 0.26, 0], [-0.26, 4.99, 0], [0, 0, 4.57]]}, {"site": "I1", "mean": -1.15, "tensor": [[-0.45, -0.01, 0], [0.01, -0.45, 0], [0, 0, -2.55]]}, {"site": "I2", "mean": -1.3, "tensor": [[-1.52, -1.13, 0], [-0.91, -1.82, 0], [0, 0, -0.56]]}]}, "structure": {"cell": {"a": 7.939, "c": 12.162}, "sites": [["Rb", "4d", 0, 0.5, 0.25], ["Te", "2a", 0, 0, 0], ["I", "4e", 0, 0, 0.2432], ["I", "8h", 0.2051, 0.3095, 0]], "relaxed_in": "r²SCAN+rVV10", "starting_structure": "a calculated one from the Materials Project"}, "ground_state": {"method": "r²SCAN+rVV10", "program": "dft", "energy_above_hull_meV_per_atom": 0, "magnetic_order": "none"}, "notes_on_the_results": {"notes": ["Those differ slightly, which adds to the error of any difference between the runs, and can by itself fail a check.", "The field's first k-mesh was too coarse, so HSE06's response is from a finer one.", "The remaining notes are on the crystal's structure and ground state.", "The ground state's band edges weren't searched for again with spin–orbit coupling, so its gap with that may be too wide."]}, "run_times": {"this_property": ["HSE06 single point (18 atoms, 8 k-points): 22 s on 16 vCPUs (AMD EPYC).", "HSE06 DFPT permittivity and Born charges with their ground state (18 atoms, 8 k-points): 12 min on 32 vCPUs (AMD EPYC).", "r²SCAN DFPT permittivity and Born charges with their ground state (18 atoms, 8 k-points): 88 s on 16 vCPUs (AMD EPYC).", "r²SCAN DFPT permittivity and Born charges with their ground state (18 atoms, 36 k-points, further k-points of its own for the field's response): 58 s on 16 vCPUs (Intel Xeon).", "HSE06 DFPT permittivity and Born charges with their ground state (18 atoms, 32 k-points, further k-points of its own for the field's response): 5.3 min on 32 vCPUs (Intel Xeon).", "Together these used 10 vCPU-hours."]}}